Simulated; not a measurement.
{"formula": "Rb2PaU2Se6", "space_group": "C2/m", "property": "orbital make-up of the electronic states", "method": {"name": "r²SCAN+rVV10, with Löwdin's projections of the states", "program": "our DFT code", "known_error": "In our tests on 61 crystals, our DFT code and VASP agreed within 0.05 eV on a centre and 1 point on a share nine times in ten, but another choice of orbitals often changes a share by 10 to 60% of itself, and typically moves a centre by 0.1 eV, or by 0.3 for an early metal's d and 0.7 for a metal's p."}, "notes": ["Our DFT code projects the states on free atoms' orbitals, made orthogonal by Löwdin's method, and our own script averages over energy, so counts and shares are approximate.", "A shell's centre is the mean energy of the middle 80% of its filled states, over all its element's atoms, and its marks are the means around their 10% and 90% points. Its count includes its share of the bonds, so a formally empty shell has one too.", "Energies are from the valence-band top, and states are counted down to −12 eV, or −17 for Rb 4p, Pa 6d, U 6d and Se 4p. A shell may have gaps between its marks, so its centre is a mean and needn't be a level. Weight in a distant band can pull a mark far out, and the centre too.", "In reality the 5f states of Pa and U are much changed by spin–orbit coupling and by correlation, which are left out, so their figures are only a rough guide.", "The shares of the highest filled and the lowest empty state are means over any states that are degenerate with them. Those within 0.3 eV can differ, since a flatter band nearby can outweigh that state.", "The rest of the states lies in shells that aren't named, such as most elements' outer s, or in no orbital, as between the atoms. Most metals' empty p shells aren't projected on, so their neighbours' counts and shares take in part of that weight.", "The d shells of Pa and U are wide enough to take in part of the neighbours' states, so their weight in the filled states can be too high.", "These states are calculated without spin–orbit coupling, which would split Rb 4p and Se 4p, and could mix or swap the make-up of the band edges.", "The remaining notes are on the crystal's structure and ground state.", "Few compounds of Pa have been made, so a missing competing phase is likelier than usual.", "A partly filled 5f shell has several states in r²SCAN, and a calculation can end in one that is up to 0.1 eV per atom above the lowest, with another gap and another ranking of the magnetic orders.", "The ground state's moments on protactinium and uranium are the spins alone, without the orbital moments that spin–orbit coupling brings. The real moments on protactinium and uranium, and their order, may be quite different, or they may vanish.", "r²SCAN puts the filled 5f levels of protactinium and uranium too high and the empty ones too low, so the real gap may be much wider than r²SCAN's.", "The ground state's two gaps alone don't show whether spin–orbit coupling has inverted the bands.", "With spin–orbit coupling a gap in r²SCAN+rVV10 is usually too narrow, unless the bands are inverted, so it needn't be nearer the real one than the gap without.", "r²SCAN+rVV10 can choose the wrong magnetic order, or give one to a crystal that really has none."], "caution": "The crystal's structure or ground state is in some doubt; see the notes after the results.", "structure": {"cell": {"a": 7.336, "b": 12.661, "c": 8.455, "beta": 106.87}, "sites": [["Rb", "4g", 0, 0.1683, 0], ["Pa", "2c", 0, 0, 0.5], ["U", "4h", 0, 0.334, 0.5], ["Se", "4i", 0.2593, 0, 0.301], ["Se", "8j", 0.2301, 0.1637, 0.6986]], "relaxed_in": "r²SCAN+rVV10", "starting_structure": "a calculated one from the Alexandria database"}, "values": {"filled_shells": {"Rb 4p": {"electrons_per_atom": 6.0, "centre_eV": -12.09, "lower_mark_eV": -12.5, "upper_mark_eV": -11.9}, "Pa 6d": {"electrons_per_atom": 2.4, "centre_eV": null, "lower_mark_eV": null, "upper_mark_eV": -2.2}, "Pa 5f": {"electrons_per_atom": 1.8, "centre_eV": -0.96, "lower_mark_eV": -3.1, "upper_mark_eV": 0.0}, "U 6d": {"electrons_per_atom": 2.0, "centre_eV": null, "lower_mark_eV": null, "upper_mark_eV": -2.4}, "U 5f": {"electrons_per_atom": 3.1, "centre_eV": -0.44, "lower_mark_eV": -2.3, "upper_mark_eV": -0.1}, "Se 4p": {"electrons_per_atom": 4.6, "centre_eV": -3.22, "lower_mark_eV": -4.3, "upper_mark_eV": -2.4}}, "shares_within_0.3_eV_of_the_valence_band_top_percent": {"U 5f": 64, "Pa 5f": 25, "Se 4p": 4, "U 6d": 3, "Pa 6d": 3, "the rest": 1}, "shares_within_0.3_eV_of_the_conduction_band_bottom_percent": {"Pa 5f": 39, "U 6d": 30, "U 5f": 9, "Pa 6d": 9, "Se 4p": 7, "the rest": 6}, "shares_of_the_highest_filled_state_percent": {"U 5f": 79, "Pa 5f": 11, "Se 4p": 8, "U 6d": 2, "the rest": 1}, "shares_of_the_lowest_empty_state_percent": {"U 6d": 52, "Pa 6d": 23, "Se 4p": 13, "the rest": 12}, "other_spins_edge_below_the_valence_band_top_eV": 2.15, "other_spins_edge_above_the_conduction_band_bottom_eV": 0.46, "top_and_bottom_have_opposite_spins": false}, "ground_state": {"method": "r²SCAN+rVV10", "program": "our DFT code", "energy_above_hull_meV_per_atom": 17, "magnetic_order": "ferromagnetic", "kind_of_order_is_decided_in_this_method": false}, "notes_on_the_results": {"notes": ["Part of Pa 6d lies far down, among the s bands, which pull its lower mark down to −13.3 eV, and can pull its centre too, which comes out at −4.68 eV, so neither is given as a value.", "Part of U 6d lies far down, among the s bands, which pull its lower mark down to −13.2 eV, and can pull its centre too, which comes out at −4.55 eV, so neither is given as a value.", "The highest energy at which Rb 4p holds most of the states is −11.81 eV, and the next band begins 6.80 eV above that.", "The remaining notes are on the crystal's structure and ground state.", "The magnetic order is undecided, since the lowest states are too close to rank with confidence.", "The gap depends on the order: in r²SCAN+rVV10 and on the same k-points, another state, with opposed spins and no net moment, has a gap that is 0.07 eV wider."]}, "run_times": {"this_property": ["Our DFT code, r²SCAN+rVV10 single point with density of states (11 atoms, 100 k-points, 567-point k-mesh for the density of states, spin-polarised): 76 s on 16 vCPUs (AMD EPYC)."]}}